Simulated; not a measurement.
{"formula": "Ca2Zr2BiSb", "space_group": "P4mm", "property": "plasma frequency and Fermi velocity", "method": {"name": "r²SCAN+rVV10", "program": "The DFT code and BoltzTraP2 26.3.1", "known_error": "In our tests on 28 metals, its plasma frequencies missed the measured ones by 13% in the median and were mostly too high, most of all in the magnets Fe and FeSn, at 1.7 and 2.6 times the measured."}, "notes": ["BoltzTraP2 interpolated the bands from 312 irreducible k-points. The sums over the Fermi surface are at 300 K, without spin–orbit coupling. The plasma frequency is Drude's, unscreened. All electrons are taken to have one mean free path λ, which isn't calculated. Correlations that make electrons heavier are left out."], "structure": {"cell": {"a": 4.402, "c": 8.355}, "sites": [["Ca", "1a", 0, 0, 0], ["Ca", "1b", 0.5, 0.5, 0.3144], ["Zr", "2c", 0.5, 0, 0.6632], ["Bi", "1a", 0, 0, 0.3971], ["Sb", "1b", 0.5, 0.5, 0.9183]], "relaxed_in": "r²SCAN+rVV10", "starting_structure": "a calculated one from the Open Quantum Materials Database"}, "values": {"plasma_frequency_eV": 2.6, "rms_fermi_velocity_1e5_m_per_s": 5.1, "resistivity_times_mean_free_path_1e-16_ohm_m2": 37.6, "lowest_plasma_frequency_eV": 0.5, "highest_plasma_frequency_eV": 3.16, "resistivity_times_mean_free_path_along_best_axis_1e-16_ohm_m2": 25.4, "resistivity_times_mean_free_path_along_worst_axis_1e-16_ohm_m2": null}, "ground_state": {"method": "r²SCAN+rVV10", "program": "dft", "energy_above_hull_meV_per_atom": 56, "magnetic_order": "none"}, "notes_on_the_results": {"notes": ["The plasma frequency is 3.16 eV in the ab plane and 0.50 along c, with a root mean square of 2.60. On their own k-mesh, these sums have 0.27 states per eV and atom at the Fermi level.", "The resistivity times λ is 25.4 × 10⁻¹⁶ Ω m² in the ab plane and 1000 along c, with a harmonic mean of 37.6. A product of over 999 isn't given as a value, since it is only rough, and the k-mesh's noise can make it far too low."]}, "run_times": {"this_property": ["r²SCAN+rVV10 single point with band energies (6 atoms, 294 k-points, bands at 60 k-points): 19 s on 4 vCPUs (AMD EPYC).", "r²SCAN+rVV10 single point with band energies, 4 runs (6 atoms, 294 k-points): from 7 s (bands at 135 k-points) to 17 s (bands at 320 k-points) on 16 vCPUs (AMD EPYC), summing to 49 s.", "BoltzTraP2, band interpolation and Boltzmann transport, 3 runs (6 atoms, 4 bands): from 3 s (60 irreducible k-points) to 5 s (312 irreducible k-points) on 4 vCPUs (AMD EPYC), summing to 12 s.", "Together these used 15 vCPU-minutes."]}}